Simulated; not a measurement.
{"formula": "Ta4NbRu3", "space_group": "P4/mmm", "property": "Mössbauer parameters", "of": {"nucleus": "99Ru"}, "method": {"name": "r²SCAN", "program": "dft", "known_error": "In our tests its isomer shifts missed 11 measured ones by 0.06 mm/s on average, of a range of 1.9."}, "notes": ["The parameters are for atoms at rest. Velocities are for the γ ray of 89.4 keV. The coupling is eQVzz, for the excited level's tabulated quadrupole moment Q of +231 mb (Stone, IAEA, INDC(NDS)-0833, 2021). A site's number counts its element's sites in the structure's order.", "The isomer shift is against Ru metal, from the density at the nucleus by a straight line that is fitted to the measured shifts of 11 sites. Four of those are complex ions, which we calculated in salts of our own choice. We haven't compared this nucleus's calculated couplings with measured ones.", "Spin–orbit coupling is left out, which can move the gradients at and beside Ta. In our tests it moved some heavy elements' by next to nothing, and Bi's in Bi₂Se₃ by over half."], "values": {"sites": {"Ru1": {"isomer_shift_mm_per_s": -0.05, "quadrupole_coupling_mm_per_s": -0.86, "Vzz_1e21_V_per_m2": -11.1, "asymmetry": 0, "Vzz_axis": "along c"}, "Ru2": {"isomer_shift_mm_per_s": 0.06, "quadrupole_coupling_mm_per_s": 0.84, "Vzz_1e21_V_per_m2": 10.9, "asymmetry": 0, "Vzz_axis": "along c"}, "Ru3": {"isomer_shift_mm_per_s": -0.07, "quadrupole_coupling_mm_per_s": 0.04, "Vzz_1e21_V_per_m2": 0.5, "asymmetry": 0, "Vzz_axis": "along c"}}, "mean_isomer_shift_mm_per_s": -0.02}, "structure": {"cell": {"a": 4.506, "c": 6.354}, "sites": [["Ta", "4i", 0, 0.5, 0.2491], ["Nb", "1a", 0, 0, 0], ["Ru", "1b", 0, 0, 0.5], ["Ru", "1c", 0.5, 0.5, 0], ["Ru", "1d", 0.5, 0.5, 0.5]], "relaxed_in": "r²SCAN", "starting_structure": "a calculated one from the Alexandria database"}, "ground_state": {"method": "r²SCAN", "program": "dft", "energy_above_hull_meV_per_atom": 8, "magnetic_order": "none"}, "notes_on_the_results": {"notes": ["By Löwdin's projections, Ru1's d orbitals hold 7.32 electrons, and dxy + dx²−y² − (dxz + dyz)/2 − dz² is −0.04, with z along the axis of Vzz; Ru2's d orbitals hold 7.25 electrons, and dxy + dx²−y² − (dxz + dyz)/2 − dz² is +0.05, with z along the axis of Vzz; Ru3's d orbitals hold 7.37 electrons, and dxy + dx²−y² − (dxz + dyz)/2 − dz² is +0.04, with z along the axis of Vzz. These counts move charge from anions to cations, so they compare only between sites with like neighbours, and to about 0.03 electron. A positive imbalance makes Vzz more positive, but uneven p orbitals, which aren't counted, often outweigh it."]}, "run_times": {"this_property": ["r²SCAN single point with electric field gradients (8 atoms, 2,916 k-points): 15 s on 16 vCPUs (AMD EPYC).", "r²SCAN single point with electric field gradients (8 atoms, 1,372 k-points): 24 s on 4 vCPUs (AMD EPYC).", "r²SCAN single point (8 atoms, 640 k-points): 14 s on 4 vCPUs (AMD EPYC).", "Together these used 6.5 vCPU-minutes."]}}